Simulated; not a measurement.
{"property": "adsorption energy", "adsorbate": "RuCp2", "adsorbate_name": "bis(cyclopentadienyl)ruthenium", "adsorbate_formula": "C10H10Ru", "surface": "bare Al(111)", "series": ["Adsorption of compounds of Ru on bare Al(111), changing the ligands", "Adsorption of the compounds MCp2 on bare Al(111), changing the central atom M", "Adsorption of RuCp2 on the close-packed faces of bare metals, changing the metal"], "definition": "The energy of the slab with one adsorbate, less those of the relaxed clean slab and the free adsorbate, so that a negative one means binding. It has no zero-point, thermal or spin–orbit term.", "method": "Plane-wave PAW DFT, with a dipole correction and Gaussian smearing of 0.2 eV, extrapolated to none. r²SCAN+rVV10 relaxed the slabs at a cutoff of 570 eV with a shifted 2×2 mesh, and their energies are single points with a Γ-centred 3×3 mesh. rev-vdW-DF2 and vdW-DF2 each relaxed the lowest structure and its references again, with no search of its own (so a looser form may be lower in it) and with the slab scaled to its own lattice, at 510 eV (570 for vdW-DF2). The free adsorbate is in a box, at Γ with 0.01 eV of smearing, relaxed from a conformer that the learned potential OrbMol chose. The DFT code's cutoffs are the middle of a smooth edge, and its single points have its search for lower electronic states. The slab's runs have no spin, and that with the adsorbate was tested for a magnetic state.", "slab": "The slab was cut from the bulk crystal, with 4 atomic layers. The lowest 2 are held at the bulk's places. Its cell has 64 Al, and one adsorbate on one side, which is 0.91 per nm².", "search": "The learned potential PET-MAD with D3 and another learned potential proposed poses from 240 starts and 48 further moves. DFT took a few steps in 14 trials, and went on to relax 4. The search was for the whole molecule, and didn't look for its reactions, whose products may lie much lower. A further search with PET-MAD, from 80 more starts, let the molecule's ligands slip on its metal, and DFT's trials include its best whole poses. Starts were put in contact, so a barrier may lie between the gas and a structure here.", "known_errors": "Against 16 measured energies of NH₃ and small organic molecules on Cu, Ag, Au and Pt, r²SCAN+rVV10 failed our check. It missed them by 0.22 eV on average (31% of their mean), always binding too strongly, and changes between like cases by 0.22 eV (42%). The other methods' errors in the energies were 11% in rev-vdW-DF2, 34% in vdW-DF2 and 55% in RPBE (4 cases). None of those adsorbates had Ru. Against the RPA on its own structures, on Cu, Ru, Mo and TiN, r²SCAN+rVV10 bound molecules more strongly by 0.42 eV on average (44%, in 38 cases), and atoms and radicals by 0.45 eV (12%, in 17). rev-vdW-DF2 did so by 21% and 13%. In 70 random cases, two searches that were at least as thorough as this one differed by over 0.05 eV in five (by up to 1.2 eV, or about 50%), and in a sixth only one of them found a minimum with the molecule whole. So a lower structure is missed in a few per cent or more. In 25 cases, 1.3 to 2 times the area moved the energy by 0.02 eV on average (1%), and 0.19 at most. On ten metallic faces two more held layers moved CO's and O's energies by 0.06 eV on average (2%), and by 0.13 at most.", "adsorption_energy_eV": {"r²SCAN+rVV10": -0.52, "rev-vdW-DF2": -0.51, "vdW-DF2": -0.44}, "agreement": "The 3 functionals agree on the sign. They span 0.08 eV, or 15% of r²SCAN+rVV10's value.", "log10_of_the_desorption_rate_per_s": {"about": "Only an estimate, which takes the binding energy for the barrier. Its prefactor of 1e16 per second is assumed, and could be off by two or three powers of ten. Each 0.1 eV of error in the energy is about another, and r²SCAN+rVV10 mostly binds too strongly, so the true rate is probably higher, and may lie outside the range. A reaction may come first.", "150 °C": {"r²SCAN+rVV10": 10, "range_over_the_functionals": [10, 11]}, "300 °C": {"r²SCAN+rVV10": 11, "range_over_the_functionals": [11, 12]}}, "in_r²SCAN+rVV10": {"geometry": {"about": "A bond here is a distance within 0.4 Å of the sum of two covalent radii, or 0.3 Å with H.", "binding": "No atom of it is within bonding distance of the surface, and it has no ordinary hydrogen bond.", "pair_that_comes_nearest_to_a_bond_ang": {"adsorbate C to surface Al": 3.42}, "height_of_its_lowest_C_over_the_outermost_Al_ang": 3.36, "largest_move_in_the_slab_but_for_H_ang": {"Al": 0.04}, "shortest_distance_to_its_periodic_images_ang": 6.93}, "parts_of_the_energy_eV": {"straining_the_slab": 0.0, "straining_the_adsorbate": 0.0, "joining_the_two_in_those_shapes": -0.52}, "rVV10's_term_within_the_whole_eV": -0.34, "bader_charges_e": {"warning": "Some basins in these runs were ill defined or lay off the nuclei, so these charges are less sure than usual.", "net_on_the_adsorbate's_atoms": -0.03}, "dipole_of_the_free_adsorbate_debye": 0.0, "work_function_clean_and_covered_eV": [4.17, 3.76], "other_relaxed_structures": [{"binding": "No atom of it is within bonding distance of the surface, and it has no ordinary hydrogen bond.", "energy_from_the_same_zero_eV": -0.46}], "structure": {"about": "In Å, from the slab's nearest atom, with z along the outward normal.", "cell_ang": [[11.281, 0.0, 0.0], [-5.641, 9.77, 0.0], [0.0, 0.0, 28.0]], "adsorbate": ["Ru -0.06 1.54 5.22", "C 1.01 0.98 7.03", "C -0.25 0.31 7.00", "C -1.28 1.30 7.00", "C -0.66 2.58 7.03", "C 0.75 2.39 7.05", "H 1.98 0.51 7.05", "H -0.40 -0.76 6.99", "H -2.35 1.11 6.98", "H -1.17 3.54 7.04", "H 1.50 3.17 7.08", "C -0.20 0.36 3.39", "C 1.06 1.04 3.42", "C 0.81 2.44 3.44", "C -0.60 2.64 3.42", "C -1.23 1.35 3.39", "H -0.35 -0.71 3.37", "H 2.03 0.56 3.42", "H 1.56 3.22 3.45", "H -1.11 3.59 3.42", "H -2.29 1.17 3.37"], "nearest_atoms_of_the_slab": ["Al 0.00 0.00 0.00", "Al 1.41 2.44 0.00", "Al -1.41 2.44 0.01", "Al 2.82 0.00 0.03", "Al -2.83 0.00 0.02", "Al 0.00 4.89 0.02", "Al -1.41 -2.44 0.03", "Al -2.82 4.89 0.06", "Al 2.82 4.88 0.03", "Al -4.23 2.44 0.06"]}}, "as_the_other_functionals_relaxed_it": {"rev-vdW-DF2": {"lattice_longer_by_percent": 1.3, "distance_from_its_C_to_Al_ang": 3.38}, "vdW-DF2": {"lattice_longer_by_percent": 2.6, "distance_from_its_C_to_Al_ang": 3.7}}, "orbital_levels_from_the_vacuum_eV": {"about": "An empty level within 1.2 eV of the vacuum is left out.", "r²SCAN+rVV10": {"free_adsorbate": {"highest_filled": -4.82}}}, "runs_below": "They are those on the slab with its adsorbate, and any that ran out of memory. The references' had like inputs, and are left out with their warnings. The first steps were stopped after six on purpose, which the DFT code can call a failure.", "run_times": ["relaxations with a learned potential, and not DFT (85 atoms): 27 s on one shared H100.", "search for poses with the learned potential PET-MAD-S 1.6.0 and D3, 2 runs (85 atoms): 796 to 1,062 s each on 16 vCPUs (AMD EPYC, Intel Xeon).", "r²SCAN+rVV10 first steps from several poses in the DFT code, 4 runs (85 atoms): 203 to 667 s each on 8 vCPUs (AMD EPYC, Intel Xeon).", "r²SCAN+rVV10 relaxation, 3 runs (85 atoms): 44 to 290 s each on 8 vCPUs (AMD EPYC, Intel Xeon).", "r²SCAN+rVV10 single point, 3 runs (85 atoms): 173 to 639 s each on 8 vCPUs (AMD EPYC).", "rev-vdW-DF2 relaxation (85 atoms): 117 s on 8 vCPUs (AMD EPYC).", "rev-vdW-DF2 single point (85 atoms): 40 s on 8 vCPUs (AMD EPYC).", "vdW-DF2 relaxation (85 atoms): 238 s on 8 vCPUs (AMD EPYC).", "vdW-DF2 single point (85 atoms): 54 s on 8 vCPUs (AMD EPYC)."]}